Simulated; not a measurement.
{"formula": "Sc2CuGa2", "space_group": "C2/m", "property": "orbital make-up of the electronic states", "method": {"name": "r²SCAN, with Löwdin's projections of the states", "program": "our DFT code", "known_error": "In our tests on 61 crystals, our DFT code and VASP agreed within 0.05 eV on a centre and 1 point on a share nine times in ten, but another choice of orbitals often changes a share by 10 to 60% of itself, and typically moves a centre by 0.1 eV, or by 0.3 for an early metal's d and 0.7 for a metal's p."}, "notes": ["Our DFT code projects the states on free atoms' orbitals, made orthogonal by Löwdin's method, and our own script averages over energy, so counts and shares are approximate.", "A shell's centre is the mean energy of the middle 80% of its filled states, over all its element's atoms, and its marks are the means around their 10% and 90% points. Its count includes its share of the bonds, so a formally empty shell has one too.", "Energies are from the Fermi level, and states are counted down to −12 eV, or −17 for Sc 3d, Ga 4s and Ga 4p. A shell may have gaps between its marks, so its centre is a mean and needn't be a level. Weight in a distant band can pull a mark far out, and the centre too.", "Densities of states are of both spins, and are converged to about 5%, except beside narrow peaks and in dips. Those at the Fermi level are averaged over about 0.1 eV, so beside a steep edge they take in its tail.", "The rest of the states lies in shells that aren't named, such as most elements' outer s, or in no orbital, as between the atoms. Most metals' empty p shells aren't projected on, so their neighbours' counts and shares take in part of that weight.", "The d shell of Sc is wide enough to take in part of the neighbours' states, so its weight in the filled states and at the Fermi level can be too high."], "values": {"filled_shells": {"Sc 3d": {"electrons_per_atom": 1.8, "centre_eV": -1.66, "lower_mark_eV": -5.4, "upper_mark_eV": -0.2}, "Cu 3d": {"electrons_per_atom": 9.7, "centre_eV": -3.47, "lower_mark_eV": -4.0, "upper_mark_eV": -2.7}, "Ga 4s": {"electrons_per_atom": 1.2, "centre_eV": -6.59, "lower_mark_eV": -8.6, "upper_mark_eV": -2.6}, "Ga 4p": {"electrons_per_atom": 2.7, "centre_eV": -2.35, "lower_mark_eV": -5.9, "upper_mark_eV": -0.6}}, "states_at_the_fermi_level_per_eV_per_atom": 0.49, "mean_states_per_eV_per_atom_in_ranges_from_the_fermi_level": {"−1.5 to 0 eV": 0.65, "−0.3 to 0 eV": 0.5, "0 to 0.3 eV": 0.63, "0 to 1.5 eV": 0.61}, "shares_at_the_fermi_level_percent": {"Sc 3d": 64, "Ga 4p": 24, "Cu 3d": 4, "Ga 4s": 1, "the rest": 7}, "states_at_the_fermi_level_per_eV_per_atom_of_its_element": {"Sc 3d": 0.78, "Cu 3d": 0.11, "Ga 4s": 0.013, "Ga 4p": 0.29}}, "structure": {"cell": {"a": 9.936, "b": 4.124, "c": 9.77, "beta": 117.05}, "sites": [["Sc", "4i", 0.0138, 0, 0.3324], ["Sc", "4i", 0.1803, 0, 0.1041], ["Cu", "4i", 0.2772, 0, 0.6553], ["Ga", "4i", 0.3558, 0, 0.4328], ["Ga", "4i", 0.4739, 0, 0.1171]], "relaxed_in": "r²SCAN", "starting_structure": "a calculated one from the Alexandria database"}, "ground_state": {"method": "r²SCAN", "program": "our DFT code", "energy_above_hull_meV_per_atom": 13, "magnetic_order": "none"}, "notes_on_the_results": {"notes": ["Within 1.5 eV of the Fermi level the density of states, per eV and atom and averaged over about 0.1 eV, is highest (0.89) at +0.35 eV. Within 1.5 eV of the Fermi level it is lowest (0.48) at −0.30 eV."]}, "run_times": {"this_property": ["Our DFT code, r²SCAN single point with density of states (10 atoms, 10×10×10 k-mesh, 18×18×18 k-mesh for the density of states): 81 s on 16 vCPUs (AMD EPYC)."]}}